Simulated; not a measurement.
{"series": "SiI3OC(CH3)(CHC(CH3)(O))*, on the clean faces of conductors", "what_changes": "the face", "about": "These values are gathered from the members' own records, and the series may have further members that aren't given here. A pair of members is compared in the methods that have both. The methods disagree on it if two put it in opposite orders, each by more than any stated margin, and it's otherwise too close to tell if one is within that margin. Signs are counted likewise. A percentage is null where the mean size is within the margin. Agreement between methods doesn't show that they're right.", "quantities": [{"quantity": "the energy of SiI3OC(CH3)(CHC(CH3)(O))(g) → SiI3OC(CH3)(CHC(CH3)(O))*, in eV", "methods_and_checks": ["Plane-wave PAW DFT. rev-vdW-DF2 made the structures and vibrations, from starts that learned potentials proposed, and r²SCAN+rVV10, optB88-vdW and RPBE are single points on those structures. optB88-vdW is close kin to rev-vdW-DF2, so their agreement shows little, and RPBE has no dispersion, so it binds large fragments too weakly. A star marks what is adsorbed. Each fragment is alone in its cell on a clean face, where a film that grows is crowded and rough. Energies are electronic, with no zero-point energy unless they say so. Against 9 binding energies of H, O and small molecules on Ru, Rh and Ir, derived from measurements, the mean absolute error was 0.33 eV (29% of the mean size) in rev-vdW-DF2, 0.49 (43%) in r²SCAN+rVV10, 0.33 (29%) in optB88-vdW and 0.29 (25%) in RPBE. In rev-vdW-DF2, all of them were too strong. RPBE's error is mostly that of NH₃ and two alkanes, which it binds too weakly or not at all. In rev-vdW-DF2, 7 differences between them of over 0.2 eV (0.61 on average) were 25% off, and 100% had the right sign. So rev-vdW-DF2 missed our pass mark (0.2 eV and 25%, with differences under 50% off and 85% right in sign). Trends between faces are barely tested. No measured case had a halogen, a precursor or a large ligand, or was on Mo or a compound."], "members": [{"member": "CoSi(100)", "rev-vdW-DF2": -2.78, "r²SCAN+rVV10": -3.0, "optB88-vdW": -2.83, "RPBE": -0.33}, {"member": "CoSi₂(110)", "rev-vdW-DF2": -2.17, "r²SCAN+rVV10": -2.6, "optB88-vdW": -2.21, "RPBE": 0.17}, {"member": "CoSi₂(111)", "rev-vdW-DF2": -1.4, "r²SCAN+rVV10": -1.74, "optB88-vdW": -1.48, "RPBE": 0.63}, {"member": "CsCl-type RuSi(110)", "rev-vdW-DF2": -1.72, "r²SCAN+rVV10": -1.76, "optB88-vdW": -1.74, "RPBE": 0.89}, {"member": "IrSi(011)", "rev-vdW-DF2": -2.54, "r²SCAN+rVV10": -2.9, "optB88-vdW": -2.63, "RPBE": -0.4}, {"member": "MnP-type RhSi(011)", "rev-vdW-DF2": -2.52, "r²SCAN+rVV10": -2.78, "optB88-vdW": -2.66, "RPBE": -0.38}, {"member": "NiSi(010)", "rev-vdW-DF2": -2.84, "r²SCAN+rVV10": -3.32, "optB88-vdW": -2.86, "RPBE": -0.36}, {"member": "NiSi(111)", "rev-vdW-DF2": -2.38, "r²SCAN+rVV10": -2.71, "optB88-vdW": -2.51, "RPBE": -0.25}, {"member": "NiSi₂(111)", "rev-vdW-DF2": -1.96, "r²SCAN+rVV10": -2.18, "optB88-vdW": -2.19, "RPBE": -0.23}, {"member": "PtSi(011)", "rev-vdW-DF2": -2.74, "r²SCAN+rVV10": -3.2, "optB88-vdW": -2.94, "RPBE": -0.89}], "agreement": {"margin": 0.05, "all methods but RPBE": {"on_each_member's_sign": {"agree": 10, "disagree": 0}, "on_each_pair's_order": {"agree": 39, "disagree": 1, "too_close_to_tell": 5}}, "all methods": {"on_each_member's_sign": {"agree": 7, "disagree": 3}, "on_each_pair's_order": {"agree": 34, "disagree": 4, "too_close_to_tell": 7}}, "r²SCAN+rVV10 against rev-vdW-DF2": {"on_each_member's_sign": {"agree": 10, "disagree": 0}, "on_each_pair's_order": {"agree": 42, "disagree": 0, "too_close_to_tell": 3}, "mean_difference": -0.314, "mean_absolute_difference_as_percent_of_the_mean_size": 13.6, "mean_absolute_difference_in_changes_between_members_as_percent_of_their_mean_size": 27.4}, "optB88-vdW against rev-vdW-DF2": {"on_each_member's_sign": {"agree": 10, "disagree": 0}, "on_each_pair's_order": {"agree": 40, "disagree": 1, "too_close_to_tell": 4}, "mean_difference": -0.1, "mean_absolute_difference_as_percent_of_the_mean_size": 4.3, "mean_absolute_difference_in_changes_between_members_as_percent_of_their_mean_size": 15.3}, "RPBE against rev-vdW-DF2": {"on_each_member's_sign": {"agree": 7, "disagree": 3}, "on_each_pair's_order": {"agree": 34, "disagree": 4, "too_close_to_tell": 7}, "mean_difference": 2.19, "mean_absolute_difference_as_percent_of_the_mean_size": 95.0, "mean_absolute_difference_in_changes_between_members_as_percent_of_their_mean_size": 59.0}}}]}